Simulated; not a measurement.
{"formula": "MgCu4Ag", "space_group": "F-43m", "property": "optical response and colour of a metal", "method": {"name": "r²SCAN", "program": "dft", "known_error": "In our tests on 21 metals, its reflectance near 633 nm missed the measured one by 4 percentage points in the median, but by 19 to 28 in copper, TiN and AuAl₂, and in an earlier test by 38 in VN."}, "notes": ["The spectrum is that of independent particles, without local fields or spin–orbit coupling. The free electrons' damping isn't calculated, but taken as 0.1 eV. The transitions between bands are smeared by 0.1 eV, and their lifetimes, which would smooth peaks and dips, are left out.", "A reflectance is a flat surface's at normal incidence, and the colour is that of its mirror reflection in daylight. They and ε are means over polarisations. The film is free-standing and has that mean ε, and the sunlight is AM1.5G. The sphere is far smaller than the wavelength, and a value for a range is a mean over photon energy.", "r²SCAN puts the filled d bands of Cu too high, so any transitions from them begin too low, in a true metal by some tenths of an eV.", "The lowest plasmon is taken as the first energy at which ε₁ rises through zero with an ε₂ under 2, or under 5 if that zero is sharp. The strongest peak of energy loss can lie far higher. Over 8 eV ε₁ often grazes zero, so the plasmon can be many eV wide, and another zero could have counted. Its energy hasn't been tested against measurement."], "values": {"unscreened_plasma_energy_of_free_electrons_eV": 6.25, "lowest_plasmon_eV": 9.15, "interband_onset_eV": null, "reflectance_percent": {"450 nm": 58, "550 nm": 68, "633 nm": 80, "650 nm": 81}, "permittivity_at_633_nm": {"ε1": -15, "ε2": 7.7}, "interband_ε2": {"0.5 eV": 110, "0.75 eV": 88, "1 eV": 36, "1.25 eV": 18, "1.5 eV": 9.4, "2 eV": 7.0, "3 eV": 8.2, "5 eV": 3.1}, "plasmonic_quality_−ε1/ε2_at_633_nm": 1.9, "colour_CIELAB": {"L*": 87, "a*": 4, "b*": 10, "C*": 10}, "sunlight_absorbed_by_an_opaque_piece_percent": 20, "daylight_through_a_10_nm_film_percent": 39, "absorption_of_a_small_sphere_in_water_um2_per_um3": {"400 to 700 nm": 23, "700 to 1350 nm": 1.5}, "mean_interband_ε2_from_800_to_2500_nm": 50}, "structure": {"cell": {"a": 6.901}, "sites": [["Mg", "4a", 0, 0, 0], ["Cu", "16e", 0.625, 0.625, 0.625], ["Ag", "4c", 0.25, 0.25, 0.25]], "relaxed_in": "r²SCAN", "starting_structure": "a calculated one from the Alexandria database"}, "ground_state": {"method": "r²SCAN", "program": "dft", "energy_above_hull_meV_per_atom": 14, "magnetic_order": "none"}, "notes_on_the_results": {"notes": ["The mean ε₁ first rises through zero at 7.46 eV, but with an ε₂ of 2.2 that is too damped to count as a plasmon. With such a loss a zero counts only if its width is under a fifth of its energy, and this one's width is 4.00 eV. The lowest zero that is sharp, or has little loss, is the plasmon at 9.15 eV.", "Up to 8 eV, the mean ε₂ of the transitions between bands has a local peak of 8.9 at 2.8 eV. It is already over 1 at 0.3 eV, the lowest energy that is looked at, so no onset is given. A clear window, in which it stays under 1 just above the plasmon, is looked for only where the plasmon lies under 5 eV.", "The absorption of a small sphere of it in water has no strong, clear peak between 0.5 and 5 eV, but rises to 136 μm² per μm³ by 5 eV. The sphere's plasmon needs ε₁ near −3.5 and a small ε₂."]}, "run_times": {"this_property": ["r²SCAN single point with independent-particle optics (6 atoms, 9×9×9 k-mesh, 81 bands, k·p interpolation between the k-points): 31 s on 4 vCPUs (Intel Xeon)."]}}